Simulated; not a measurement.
{"formula": "CuAg14In", "space_group": "Amm2", "property": "relaxed structure and formation energy", "method": {"name": "r²SCAN", "program": "dft", "known_error": "On alloys and other crystals with few anions or none in our tests, it missed measured formation enthalpies by 0.05 eV per atom and volumes by 1.5% on average. Its competing phases and elements may have used any of our builds. Put on one zero, their energies agreed within 0.13 meV per atom in nine of ten, but about one magnetic run in fifty ended in another state."}, "notes": ["A learned potential took the relaxation's first steps, and DFT finished it. No distortion of lower symmetry was looked for, except any that an order of spins or orbitals brings, so the crystal may be unstable against one.", "The hull is built from a list of measured and predicted phases of these elements, in the same method. Most of those were relaxed by a learned potential and then loosely by DFT, which in a few left the potential's cell as it was.", "In our tests the cohesive energies of 22 transition metals missed by 0.4 eV per atom on average, and a compound carries its elements' errors in proportion.", "The states at the Fermi level are averaged over about 0.1 eV.", "A label such as Ag1 counts that element's sites, in the structure's order.", "The formation energy is relative to fcc Cu, fcc Ag and tetragonal In.", "Our list of phases has no other structure of this formula, so none was compared."], "values": {"formation_energy_eV_per_atom": 0.009, "energy_above_hull_meV_per_atom": 25, "cohesive_energy_eV_per_atom": 2.89, "band_gap_eV": 0.0, "states_at_fermi_level_per_eV_per_atom": 0.26, "unenhanced_sommerfeld_coefficient_mJ_per_K2_per_mol_of_atoms": 0.6, "density_g_per_cm3": 10.19, "volume_Å3_per_atom": 17.21, "magnetic_order": "none", "dimensions_of_bonding": 3, "is_polar": true, "nearest_neighbours_Å": {"Ag–Ag": 2.85, "Cu–Ag": 2.86, "Cu–In": 2.89}, "neighbours": {"Cu": "10 Ag at 2.86 to 2.92 Å and 2 In at 2.89 Å [anticuboctahedron]", "Ag1, Ag2 and Ag6": "12 Ag at 2.87 to 2.94 Å [anticuboctahedron]", "Ag3": "1 Cu at 2.86 Å and 11 Ag at 2.87 to 2.94 Å [cuboctahedron]", "Ag4": "11 Ag at 2.87 to 2.92 Å and 1 In at 2.92 Å [cuboctahedron]", "Ag5": "8 Ag at 2.87 to 2.92 Å, 2 Cu at 2.88 and 2.92 Å and 2 In at 2.89 and 2.91 Å [anticuboctahedron]", "Ag7": "10 Ag at 2.85 to 2.93 Å, 1 Cu at 2.87 Å and 1 In at 2.89 Å [cuboctahedron]", "In": "2 Cu at 2.89 Å and 10 Ag (6 at 2.89, 2 at 2.91 and 2 at 2.92 Å) [anticuboctahedron]"}, "lowest_mixture_of_other_formulas": [{"formula": "Ag7In", "space_group": "Fm-3m", "share_of_atoms": 0.5, "formation_energy_eV_per_atom": -0.032, "structure_is_from": "Alexandria"}, {"formula": "Ag", "share_of_atoms": 0.438}, {"formula": "Cu", "share_of_atoms": 0.062}], "energy_above_that_mixture_meV_per_atom": 25}, "structure": {"cell": {"a": 9.463, "b": 5.776, "c": 10.073}, "sites": [["Cu", "2a", 0, 0, 0], ["Ag", "2b", 0.5, 0, 0.1668], ["Ag", "2b", 0.5, 0, 0.668], ["Ag", "4c", 0.2461, 0, 0.8354], ["Ag", "4c", 0.2534, 0, 0.3324], ["Ag", "4d", 0, 0.2482, 0.2485], ["Ag", "4e", 0.5, 0.249, 0.9181], ["Ag", "8f", 0.2479, 0.2465, 0.083], ["In", "2a", 0, 0, 0.4979]], "relaxed_in": "r²SCAN", "before_relaxation": {"source": "a calculated one from the Alexandria database", "space_group": "Amm2", "cell": {"a": 9.604, "b": 5.866, "c": 10.198}, "sites": [["Cu", "2a", 0, 0, 0], ["Ag", "2b", 0.5, 0, 0.1654], ["Ag", "2b", 0.5, 0, 0.6662], ["Ag", "4c", 0.2473, 0, 0.8342], ["Ag", "4c", 0.2536, 0, 0.3314], ["Ag", "4d", 0, 0.2485, 0.2482], ["Ag", "4e", 0.5, 0.2494, 0.9168], ["Ag", "8f", 0.2483, 0.2468, 0.0819], ["In", "2a", 0, 0, 0.4976]]}}, "notes_on_the_results": {"notes": ["The relaxed crystal is itself among the listed phases, one from Alexandria.", "No lower state came from starting with parallel spins."]}, "run_times": {"relaxation_and_ground_state": ["The learned potential PET-MAD, first guess at the structure, which DFT may not use (16 atoms): 9 s on 4 vCPUs (AMD EPYC).", "r²SCAN single point, 2 runs (16 atoms): 26 s (32 k-points, spin-polarised) and 36 s (120 k-points, light settings) on 4 vCPUs (Intel Xeon).", "r²SCAN single point, 3 runs (16 atoms): from 22 s (120 k-points, spin-polarised, light settings) to 27 s (864 k-points) on 16 vCPUs, summing to 72 s.", "r²SCAN relaxation, 2 runs (16 atoms): 64 s (128 k-points, 9 steps) and 1.9 min (864 k-points, 4 steps) on 16 vCPUs.", "r²SCAN single point with band energies (16 atoms, 180 k-points, bands at 148 k-points): 69 s on 16 vCPUs (Intel Xeon).", "Together these used 90 vCPU-minutes."]}}